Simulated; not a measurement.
{"material": "amorphous In₆₄Sn₁₈Zn₁₃Si₅ oxide", "nominal_atomic_percent": {"In": 25.1, "O": 60.78, "Si": 1.96, "Sn": 7.06, "Zn": 5.1}, "how_its_cells_were_made": "The learned potential PET-MAD-S 1.6 cooled 6 melts of about 100 atoms (starting temperature 2900 to 3600 K) at 63 to 240 K/ps, with its pressure corrected to DFT's, to 45% of their starting temperature, and then to 300 K in a few ps. VASP, in r²SCAN+rVV10 without spin, then relaxed each glass's atoms and volume at 0 K. Springs kept the hot anions from pairing. So fast a quench leaves more disorder than a real glass has, and the composition may really crystallise or unmix.", "cell": "Number 4 of 6. One cell's values scatter about the glass's.", "atoms_in_the_cell": {"In": 26, "O": 62, "Si": 2, "Sn": 7, "Zn": 5}, "structure": {"method": "A learned potential's quench, last relaxed in r²SCAN+rVV10 by our DFT code.", "cubic_cell_side_angstrom": 10.929, "positions_angstrom": {"In": [[3.57, 0.17, 10.88], [7.2, 3.63, 6.04], [4.14, 4.53, 7.38], [3.68, 3.98, 4.39], [4.82, 1.37, 6.34], [1.67, 3.39, 1.6], [6.94, 0.52, 0.15], [4.67, 9.52, 2.55], [1.92, 10.38, 7.79], [7.69, 8.98, 5.12], [7.41, 8.03, 1.94], [9.86, 6.94, 4.09], [4.48, 9.14, 6.36], [1.95, 8.34, 0.46], [5.19, 2.73, 1.89], [7.53, 6.0, 9.42], [6.46, 8.88, 9.82], [0.27, 0.33, 10.54], [5.6, 6.46, 4.34], [9.04, 2.59, 1.04], [9.93, 8.7, 7.42], [1.76, 6.53, 6.39], [5.36, 3.2, 9.67], [10.0, 0.79, 5.84], [2.8, 0.71, 3.58], [4.7, 6.17, 1.03]], "O": [[1.87, 1.73, 0.05], [7.53, 2.67, 10.0], [4.74, 4.21, 0.45], [7.65, 6.61, 3.56], [5.4, 4.65, 2.98], [0.02, 3.85, 7.97], [2.09, 10.0, 9.87], [5.33, 7.54, 2.48], [1.12, 7.46, 4.12], [5.32, 9.89, 0.43], [10.52, 5.54, 2.65], [5.38, 4.82, 5.69], [4.94, 0.74, 2.91], [5.07, 8.22, 8.4], [8.46, 4.49, 1.27], [6.76, 10.81, 9.12], [3.19, 2.59, 2.65], [8.69, 10.18, 6.56], [10.77, 2.78, 2.4], [5.62, 2.88, 7.59], [9.02, 7.16, 0.95], [6.26, 10.83, 5.76], [2.83, 10.06, 1.64], [10.3, 2.26, 10.06], [6.46, 7.01, 0.04], [1.31, 1.48, 8.04], [0.33, 7.19, 10.67], [3.53, 9.81, 4.42], [9.28, 8.84, 3.36], [5.96, 7.97, 5.66], [9.31, 5.04, 9.81], [0.15, 2.42, 5.21], [0.11, 9.52, 1.03], [2.67, 6.94, 1.92], [7.16, 1.77, 1.93], [8.87, 0.62, 4.0], [3.94, 10.84, 7.49], [3.44, 6.47, 4.51], [5.43, 5.6, 8.92], [3.24, 3.45, 8.96], [6.76, 9.7, 3.27], [8.14, 4.76, 7.58], [1.96, 4.82, 3.3], [2.45, 4.46, 6.14], [10.76, 5.38, 5.36], [7.98, 9.51, 0.44], [9.56, 0.62, 1.06], [0.39, 10.14, 6.38], [3.64, 7.2, 10.41], [0.95, 4.45, 0.03], [8.55, 2.02, 7.1], [5.03, 1.6, 0.02], [8.47, 3.86, 4.35], [0.84, 10.82, 3.74], [3.23, 6.34, 7.92], [9.0, 7.54, 5.9], [10.3, 9.88, 9.22], [2.47, 8.57, 6.6], [3.15, 2.03, 5.29], [0.19, 7.01, 7.64], [8.39, 7.91, 9.02], [6.1, 2.35, 4.78]], "Si": [[2.23, 6.46, 3.39], [4.31, 6.9, 8.96]], "Sn": [[9.68, 8.55, 10.61], [10.46, 3.91, 4.04], [10.13, 10.49, 2.66], [1.31, 3.07, 9.39], [6.82, 0.76, 3.8], [10.21, 5.59, 0.62], [9.08, 3.22, 8.72]], "Zn": [[1.6, 9.29, 4.89], [9.94, 5.58, 7.15], [7.43, 0.39, 7.48], [7.52, 4.77, 2.89], [1.52, 2.76, 6.5]]}}, "density": {"method": "The volume that VASP's r²SCAN+rVV10 gave after the learned potential's quench.", "known_error": "It was 4% from the measured density (root mean square) in 45 oxide glasses and dense films.", "g_per_cm3": 6.6}, "thermal_conductivity": {"method": "Calculated by the harmonic theory of Allen and Feldman, in r²SCAN+rVV10 without spin, by our plane-wave PAW DFT code. That relaxed the cell's atoms again at its volume, to 0.003 eV/Å, and found its force constants by perturbation theory, at 500 eV and Γ. They were interpolated to 4×4×4 wavevectors, with the long-ranged forces of the Born charges. A mode's diffusivity sums its couplings to the others by the heat flux, and we gave that sum's delta function a Gaussian's standard deviation of 1 meV, which is four spacings of the lower half of the modes. The modes have Bose–Einstein statistics, and the structure is frozen at every temperature. Anharmonicity, the long free paths of sound waves, any electrons' heat and a film's interfaces are left out.", "known_error": "It usually reads low, and it failed its check on films. For about 55 bulk oxide glasses at room temperature, it gave a median 0.8 of the measured value, and 0.65 to 1.1 for eight in ten. About a quarter of those were measured as diffusivities, which we multiplied by our own heat capacities. For 19 oxide and nitride films the median was 0.8 too, but that range was 0.5 to 1.6, and it predicted the changes between one laboratory's films no better than assuming none. In–Zn and In–Ga–Zn oxides read 0.45 to 0.75, and no oxide of Hf or Zr could be checked. Other temperatures are nearly unchecked, and the cold values can be much lower still, as Si₃N₄'s was at 100 K.", "at_300_k_w_per_m_k": 0.79, "along_x_y_and_z_at_300_k_w_per_m_k": [0.787, 0.82, 0.763], "by_temperature_w_per_m_k": {"100 K": 0.439, "150 K": 0.58, "200 K": 0.678, "250 K": 0.745, "300 K": 0.79, "400 K": 0.845, "500 K": 0.874, "600 K": 0.891}}, "dielectric_response": {"method": "Perturbation theory in r²SCAN+rVV10 by our DFT code, on a shifted 2×2×2 mesh, with the ions' part from the harmonic modes at Γ. One soft mode can dominate that part in a cell.", "known_error": "These weren't themselves checked against measurements. In 356 oxide cells both constants were a median 2% above those of a method in VASP, whose static constant erred by about 25% against measured oxides. That one was 1.6 to 1.8 times too high for five of nine films with much La or Zr, and only 0.4 to 0.6 of the four highest measured constants, those of Nb₂O₅, SrTa₂O₆, LaLuO₃ and a bismuth borate.", "electronic_dielectric_constant": 4.36, "static_dielectric_constant": 15.0, "mean_born_charges_e": {"In": 3.3, "O": -2.12, "Si": 3.28, "Sn": 4.0, "Zn": 2.18}}, "notes_on_the_results": {"remarks": ["1 of the 6 melts showed Bragg peaks at first, and ended amorphous only when cooled again, faster."]}, "run_times": ["r²SCAN+rVV10 relaxation, perturbation theory with a field and Allen–Feldman sums in our DFT code (102 atoms): 749 s on 16 vCPUs (AMD EPYC)."]}